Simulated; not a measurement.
{"formula": "Pr2O2Te", "space_group": "I4/mmm", "property": "orbital make-up of the electronic states", "method": {"name": "r²SCAN, with Löwdin's projections of the states", "program": "our DFT code", "known_error": "In our tests on 61 crystals, our DFT code and VASP agreed within 0.05 eV on a centre and 1 point on a share nine times in ten, but another choice of orbitals often changes a share by 10 to 60% of itself, and typically moves a centre by 0.1 eV, or by 0.3 for an early metal's d and 0.7 for a metal's p."}, "notes": ["Our DFT code projects the states on free atoms' orbitals, made orthogonal by Löwdin's method, and our own script averages over energy, so counts and shares are approximate.", "A shell's centre is the mean energy of the middle 80% of its filled states, over all its element's atoms, and its marks are the means around their 10% and 90% points. Its count includes its share of the bonds, so a formally empty shell has one too.", "What a shell has below the lowest energy that is counted, as in the 2s bands of N, O and F, is left out, so its count can be short.", "Energies are from the valence-band top, and states are counted down to −12 eV, or −17 for Te 5s. A shell may have gaps between its marks, so its centre is a mean and needn't be a level. Weight in a distant band can pull a mark far out, and the centre too.", "The shares of the highest filled and the lowest empty state are means over any states that are degenerate with them. Those within 0.3 eV can differ, since a flatter band nearby can outweigh that state.", "The rest of the states lies in shells that aren't named, such as most elements' outer s, or in no orbital, as between the atoms. Most metals' empty p shells aren't projected on, so their neighbours' counts and shares take in part of that weight.", "The d shell of Pr is wide enough to take in part of the neighbours' states, so its weight in the filled states can be too high.", "These states are calculated without spin–orbit coupling, which would split Te 5p.", "The remaining notes are on the crystal's structure and ground state.", "Pr is calculated as trivalent, with its 4f electrons held in the core, so their moment and levels are left out. Its PAW file is pslibrary's, regenerated with an added f projector that was set by agreement with VASP.", "The gap in r²SCAN is usually too narrow, but the 4f levels that are left out, above all Pr's and Tb's, can really lie inside a wide gap, and make the real one narrower still.", "With spin–orbit coupling a gap in r²SCAN is usually too narrow, so it needn't be nearer the real one than the gap without.", "The ground state's values with spin–orbit coupling are our DFT code's without it, plus the changes that VASP finds in r²SCAN, since our DFT code can't add it with our PAW files that hold 4f electrons in the core."], "caution": "The crystal's structure or ground state is in some doubt; see the notes after the results.", "values": {"filled_shells": {"Pr 5d": {"electrons_per_atom": 1.4, "centre_eV": -3.44, "lower_mark_eV": -5.4, "upper_mark_eV": -1.4}, "O 2p": {"electrons_per_atom": 4.8, "centre_eV": -3.37, "lower_mark_eV": -4.2, "upper_mark_eV": -2.2}, "Te 5s": {"electrons_per_atom": 1.7, "centre_eV": -10.08, "lower_mark_eV": -10.4, "upper_mark_eV": -9.4}, "Te 5p": {"electrons_per_atom": 4.8, "centre_eV": -1.55, "lower_mark_eV": -3.0, "upper_mark_eV": -0.4}}, "shares_within_0.3_eV_of_the_valence_band_top_percent": {"Te 5p": 83, "Pr 5d": 10, "O 2p": 5, "the rest": 1}, "shares_within_0.3_eV_of_the_conduction_band_bottom_percent": {"Pr 5d": 75, "O 2p": 4, "Te 5p": 1, "the rest": 21}, "shares_of_the_highest_filled_state_percent": {"Te 5p": 84, "Pr 5d": 9, "O 2p": 6, "the rest": 1}, "shares_of_the_lowest_empty_state_percent": {"Pr 5d": 71, "O 2p": 5, "the rest": 23}}, "structure": {"cell": {"a": 4.097, "c": 13.063}, "sites": [["Pr", "4e", 0, 0, 0.3406], ["O", "4d", 0, 0.5, 0.25], ["Te", "2a", 0, 0, 0]], "relaxed_in": "r²SCAN", "starting_structure": "a measured one from the Crystallography Open Database"}, "ground_state": {"method": "r²SCAN", "program": "our DFT code", "energy_above_hull_meV_per_atom": 0, "magnetic_order_without_4f_moments": "none"}, "notes_on_the_results": {"notes": ["The remaining notes are on the crystal's structure and ground state.", "The ground state's band edges weren't searched for again with spin–orbit coupling, so its gap with that may be too wide."]}, "run_times": {"this_property": ["Our DFT code, r²SCAN single point with density of states (5 atoms, 7×7×7 k-mesh, 14×14×14 k-mesh for the density of states): 17 s on 4 vCPUs (AMD EPYC)."]}}